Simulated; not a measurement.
{"formula": "Tl(NH3)2Br", "space_group": "C2/c", "property": "Bader charges", "method": {"name": "r²SCAN+rVV10, with Bader's analysis of the density", "program": "our DFT code", "known_error": "In our tests on over 100 crystals, our DFT code's and VASP's mean charges of an element differed by 0.01 e in the median, and by about 0.3 e at most, in perchlorates, where our DFT code's match a calculation with all the electrons."}, "notes": ["A Bader charge is not an oxidation state: in a salt it's usually smaller, and in an alloy it also counts how the atoms share the space.", "Our own script averages the atoms' charges, and gives any maximum of the density on a bond between two like atoms of a non-metal or metalloid to those atoms.", "The values leave out spin–orbit coupling.", "The remaining notes are on the crystal's structure and ground state.", "Without spin–orbit coupling, the gap in r²SCAN+rVV10 of a halide of Tl or Pb is typically about 10% too narrow.", "With spin–orbit coupling a gap in r²SCAN+rVV10 is usually too narrow, so it needn't be nearer the real one than the gap without."], "structure": {"cell": {"a": 9.879, "b": 9.088, "c": 6.069, "beta": 80.72}, "sites": [["Tl", "4e", 0, 0.1577, 0.25], ["N", "8f", 0.1787, 0.3701, 0.1913], ["H", "8f", 0.1312, 0.466, 0.2455], ["H", "8f", 0.2112, 0.3811, 0.0248], ["H", "8f", 0.2373, 0.1457, 0.7339], ["Br", "4e", 0, 0.7132, 0.25]], "relaxed_in": "r²SCAN+rVV10", "starting_structure": "a calculated one from the Alexandria database"}, "values": {"mean_charges_e": {"Tl": 0.64, "N": -1.16, "H": 0.4, "Br": -0.72}, "mean_basin_volumes_Å3": {"Tl": 34.8, "N": 17.4, "H": 4.1, "Br": 39.7}}, "ground_state": {"method": "r²SCAN+rVV10", "program": "our DFT code", "energy_above_hull_meV_per_atom": 12, "magnetic_order": "none"}, "run_times": {"this_property": ["Our DFT code, r²SCAN+rVV10 single point with Bader charges (20 atoms, 147 k-points): 11 s on 16 vCPUs (Intel Xeon)."]}}